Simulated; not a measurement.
{"formula": "CaF2", "space_group": "Fm-3m", "property": "a dopant's or impurity's charge states, levels and formation energy", "of": {"defect": "interstitial H"}, "series": ["Guests between the atoms in CaF2 (Fm-3m)", "H between the atoms in different crystals"], "results": {"r²SCAN": {"method": {"name": "r²SCAN supercell at one k-point, searched from several starting structures in PBEsol, corrected for its size, and set against HSE06's band edges, with the energies of the states that are stable or nearly so from a larger supercell of 117 atoms", "program": "VASP 6.6.1 for the supercells and the alignment of the band edges, and our DFT code for the host's permittivities, gap in HSE06 and competing phases, with our own scripts for the search, the relaxations and the size correction", "known_error": "As it's run here, 10 levels of interstitial hydrogen were 0.07 eV from measured ones on average, or 25% of their mean depth, and mostly too deep. The tests of the method as it's run here weren't blind: the calculation, and our rules for which values count, were refined after results on those cases had been seen, though nothing was fitted to them. With earlier builds and no larger supercell, a blind test passed our mark on hydrogen in eight semiconductors, whose depths were 0.07 eV from measured ones on average (17% of the mean depth). In wide gaps hydrogen came out deep where a shallow state is also seen. Formation energies were checked only for 8 interstitial 3d metals in Si, and were 0.43 eV (16%) from measured ones on average, and mostly too low.", "formation_energies": "They are VASP's, all lowered by 0.09 eV, which is our DFT code's difference from it on single points at a charge of +1, each with its own elements. That is because VASP's PAW files here are lighter."}, "values": {"host_band_gap_in_HSE06_eV": 9.44, "stable_charges": [1, -1], "transition_levels": [{"charges": "+1/-1", "above_valence_band_eV": 5.87, "below_conduction_band_eV": 3.58}], "formation_energy_with_fermi_level_at_valence_band_top_eV": {"+1": -2.87, "0": 3.12, "-1": 8.87}, "formation_energy_with_fermi_level_in_mid_gap_eV": 1.85, "growth_for_these_energies": {"favours_the_defect": "most", "chemical_potentials_from_elements_at_0_K_eV": {"H": -0.71}, "in_equilibrium_with": ["H₂ gas at 1000 K and 1 bar"]}, "capture_of_a_carrier": {"charge_before": -1, "captures": "hole", "zero_phonon_line_eV": 5.74, "relaxation_energy_eV": 2.11, "mean_phonon_energy_meV": 46, "huang_rhys_factor": 45.9, "classical_barrier_to_nonradiative_capture_eV": 1.57, "emission_peak_if_radiative_eV": 3.63, "emission_width_at_300_K_eV": 0.87}}, "bader_charges": {"method": "Bader's partition of r²SCAN's density in our DFT code, on VASP's structures and spins, in units of e. They are usually much smaller than formal charges.", "by_the_cell's_charge": {"+1": {"guest": 0.71, "nearest_neighbours": [{"element": "F", "count": 2, "mean_charge": -0.8, "in_the_perfect_crystal": -0.85}]}, "−1": {"guest": -0.69, "nearest_neighbours": [{"element": "Ca", "count": 6, "mean_charge": 1.68, "in_the_perfect_crystal": 1.69}, {"element": "F", "count": 8, "mean_charge": -0.85, "in_the_perfect_crystal": -0.85}]}}}, "second_code": {"method": "Our DFT code repeated the stable states in r²SCAN as single points on VASP's structures and spins, with its own PAW files and its own energies of the elements. It then searched each for a lower electronic state, with the spin free and the atoms held. The structures, the band edges, any change in a larger supercell and any hydrogen-like estimate are taken from the first calculation, so those aren't checked.", "levels_above_valence_band": {"(+1/−1)": {"VASP_eV": 5.87, "dft_eV": 5.9, "difference_as_percent_of_the_gap": 0.3}}, "formation_energy_from_the_elements_in_mid_gap": {"VASP_eV": 1.23, "dft_eV": 1.14, "difference_as_percent": -7.3}, "search_by_charge": {"+1": "It found no state more than 0.05 eV lower.", "−1": "It found no state more than 0.05 eV lower."}}, "g0w0": {"method": "Our DFT code ran G₀W₀ from r²SCAN, without spin–orbit coupling, on the host's own cell, with a k-mesh of 4×4×4, and on the defect's closed shells, with the supercell's 60 sites and one k-point. A closed shell's quasiparticle gives the level with the atoms held, and our own code corrects that for the cell's size, taking its charge as a point. VASP's energy of the relaxation that follows is added where an electron leaves, and subtracted where one arrives. A level that takes several electrons at once is the mean of its steps. These levels weren't converged in the cell's size or checked against measurements, and a d or f level can depend strongly on the functional from which G₀W₀ starts.", "host's_gap_eV": 11.57, "levels": {"(+1/−1)": {"r²SCAN's_level_as_percent_of_HSE06's_gap": 62, "no_value_in_G₀W₀": "Some of the charge went to a band."}}}}, "HSE06": {"method": {"name": "HSE06 supercell at one k-point, with the atoms relaxed from where r²SCAN left them after a search in PBEsol, and corrected for its size, with r²SCAN's changes of energy in a larger supercell of 117 atoms", "program": "Our DFT code, after the semilocal runs in VASP 6.6.1, with our own scripts for the search, the relaxations and the size correction", "known_error": "As it's run here, 10 levels of interstitial hydrogen were 0.06 eV from measured ones on average, or 23% of their mean depth. The tests of the method as it's run here weren't blind: the calculation, and our rules for which values count, were refined after results on those cases had been seen, though nothing was fitted to them. With an earlier build of VASP, no larger supercell and the atoms held, a blind test passed our mark on hydrogen in eight semiconductors, whose depths were 0.09 eV from measured ones on average (20% of the mean depth). In wide gaps hydrogen came out deep where a shallow state is also seen."}, "values": {"host_band_gap_eV": 9.44, "stable_charges": [1, -1], "transition_levels": [{"charges": "+1/-1", "above_valence_band_eV": 6.06, "below_conduction_band_eV": 3.38}]}}, "DD-RSH-CAM": {"method": {"name": "DD-RSH-CAM supercell at one k-point, with the atoms relaxed from where r²SCAN left them after a search in PBEsol, and corrected for its size, with r²SCAN's changes of energy in a larger supercell of 117 atoms", "program": "Our DFT code, after the semilocal runs in VASP 6.6.1, with our own scripts for the search, the relaxations and the size correction", "known_error": "As it's run here, 10 levels of interstitial hydrogen were 0.18 eV from measured ones on average, or 67% of their mean depth, and mostly too deep. We count that as a miss. The tests of the method as it's run here weren't blind: the calculation, and our rules for which values count, were refined after results on those cases had been seen, though nothing was fitted to them. With an earlier build of VASP, no larger supercell and the atoms held, a blind test passed our mark on hydrogen in eight semiconductors, whose depths were 0.13 eV from measured ones on average (29% of the mean depth). In wide gaps hydrogen came out deep where a shallow state is also seen."}, "values": {"host_band_gap_eV": 13.34, "stable_charges": [1, -1], "transition_levels": [{"charges": "+1/-1", "above_valence_band_eV": 8.91, "below_conduction_band_eV": 4.43}]}}}, "agreement": "The functionals r²SCAN, HSE06 and DD-RSH-CAM agree that this defect can turn positive (a donor level) or negative (an acceptor level), and that it is stable at a charge of +1 and −1. A level counts here however deep it is, and needn't dope the crystal. The one level that can be compared is (+1/−1): r²SCAN, HSE06 and DD-RSH-CAM put it 62%, 64% and 67% of the way up their gaps, and differ by 5% of the gap. These results aren't independent: the hybrids start from r²SCAN's structures and spins, or from each other's, and try no other charge, and r²SCAN takes HSE06's band edges.", "formation_energy_from_the_elements_in_mid_gap": {"about": "The guest comes from its element at 0 K, and any atom that it replaces returns to its own, so no compound limits their chemical potentials. The Fermi level is in the middle of HSE06's gap, and each method has its own lowest charge there. The elements have r²SCAN's structures and magnetic orders in each method, but for weak moments and moves worth under 0.05 eV, and any change that r²SCAN found in a larger supercell is added in each. Unless it's noted otherwise, the r²SCAN and rev-vdW-DF2 values are VASP's, shifted by our DFT code's difference from it on single points in r²SCAN. The HSE06 value comes from the same code and supercells as its levels, with no dispersion forces. The rev-vdW-DF2 value comes from single points in VASP on r²SCAN's structures and spins, at each charge within 0.5 eV of the lowest in r²SCAN. HSE06's and rev-vdW-DF2's formation energies haven't been checked against measurements.", "r²SCAN": {"program": "VASP, shifted towards our DFT code", "charge": 1, "energy_eV": 1.14}, "HSE06": {"program": "our DFT code", "charge": 1, "energy_eV": 0.98, "by_charge_with_fermi_level_at_valence_band_top_eV": {"+1": -3.74, "−1": 8.38}}, "rev-vdW-DF2": {"program": "VASP, shifted towards our DFT code", "charge": 1, "energy_eV": 1.15}, "agreement": {"on_the_sign": "they agree", "spread_eV": 0.17, "spread_as_percent_of_the_mean_size": 16}}, "explaining_quantities": {"about": "These are for the first supercell, and the charges that came out stable, except those whose energy is only an estimate. Each functional relaxes from the last one's structure, and stops once it's predicted to gain under 8 meV more (16 in r²SCAN, after its first step), so distances may be a few hundredths of an Å off its own minimum, or still the last one's. One k-point can split bonds that should be equal, by as much as 6% for a soft centre in a narrow gap, and so a splitting of that size doesn't show a real distortion. A guest's move off its site may be false too. Orbitals are Kohn–Sham ones at the supercell's one k-point, which misses the band edges, and count from that functional's own valence-band top with no correction for the cell's charge, so they aren't transition levels. The nearest atoms needn't all be bonded.", "host_band_edges_on_r²SCAN's_structure_with_the_mean_potentials_aligned": {"r²SCAN": {"valence_band_top_eV": 0.0, "conduction_band_bottom_eV": 8.04}, "HSE06": {"valence_band_top_eV": -1.04, "conduction_band_bottom_eV": 8.41}}, "host_static_permittivity_in_r²SCAN_principal_values": [7.2, 7.2, 7.2], "r²SCAN": {"moments_and_shares": "within VASP's atomic spheres", "by_charge": {"+1": {"nearest_atoms_Å": {"F": [1.12, 1.12], "Ca": [2.22, 2.25]}, "largest_move_of_a_host_atom_Å": 0.32, "the_cell's_moment_μB": 0, "highest_filled_orbital": {"eV": -0.16, "percent_on_the_guest": 0}, "lowest_empty_orbital": {"eV": 8.4, "percent_on_the_guest": 2}}, "-1": {"no_atom_moved_in_this_functional": true, "nearest_atoms_Å": {"F": [2.49, 2.49, 2.49, 2.5, 2.5, 2.51, 2.51, 2.51], "Ca": [2.57, 2.57, 2.58, 2.59]}, "largest_move_of_a_host_atom_Å": 0.15, "the_cell's_moment_μB": 0, "highest_filled_orbital": {"eV": 3.91, "percent_on_the_guest": 56}, "lowest_empty_orbital": {"eV": 8.69, "percent_on_the_guest": 0}}}}, "HSE06": {"moments_and_shares": "Hirshfeld's and Voronoi's, in our DFT code", "by_charge": {"+1": {"nearest_atoms_Å": {"F": [1.11, 1.12], "Ca": [2.24, 2.28]}, "largest_move_of_a_host_atom_Å": 0.34, "the_cell's_moment_μB": 0, "highest_filled_orbital": {"eV": -0.15, "percent_on_the_guest": 0}, "lowest_empty_orbital": {"eV": 9.88, "percent_on_the_guest": 3}}, "-1": {"no_atom_moved_in_this_functional": true, "nearest_atoms_Å": {"F": [2.49, 2.49, 2.49, 2.5, 2.5, 2.51, 2.51, 2.51], "Ca": [2.57, 2.57, 2.58, 2.59]}, "largest_move_of_a_host_atom_Å": 0.15, "the_cell's_moment_μB": 0, "highest_filled_orbital": {"eV": 4.42, "percent_on_the_guest": 71}, "lowest_empty_orbital": {"eV": 10.13, "percent_on_the_guest": 0}}}}, "DD-RSH-CAM": {"moments_and_shares": "Hirshfeld's and Voronoi's, in our DFT code", "by_charge": {"+1": {"nearest_atoms_Å": {"F": [1.09, 1.1], "Ca": [2.24, 2.28]}, "largest_move_of_a_host_atom_Å": 0.33, "the_cell's_moment_μB": 0, "highest_filled_orbital": {"eV": -0.15, "percent_on_the_guest": 0}, "lowest_empty_orbital": {"eV": 13.82, "percent_on_the_guest": 2}}, "-1": {"nearest_atoms_Å": {"F": [2.49, 2.5, 2.5, 2.5, 2.5, 2.51, 2.51, 2.51], "Ca": [2.58, 2.58, 2.59, 2.59]}, "largest_move_of_a_host_atom_Å": 0.15, "the_cell's_moment_μB": 0, "highest_filled_orbital": {"eV": 5.71, "percent_on_the_guest": 74}, "lowest_empty_orbital": {"eV": 14.06, "percent_on_the_guest": 0}}}}}, "structure": {"host": {"relaxed_in": "r²SCAN", "relaxed_by": "our DFT code", "cell": {"a": 5.438}, "sites": [["Ca", "4a", 0, 0, 0], ["F", "8c", 0.25, 0.25, 0.25]], "starting_structure": "a measured one from the Crystallography Open Database"}, "defect_in_r²SCAN": {"supercell_vectors_Å": [[-2.719, 5.438, 8.157], [8.157, 5.438, 2.719], [-8.157, 5.438, -2.719]], "the_16_nearest_atoms_from_the_guest_by_charge_Å": {"+1": [["F", 1.12, 0.01, 0.0], ["F", -1.12, -0.02, -0.02], ["Ca", -0.02, 1.59, 1.56], ["Ca", -0.04, -1.59, -1.59], ["F", 1.33, -0.04, -2.67], ["F", -1.39, 0.04, 2.64], ["F", 1.33, 0.06, 2.68], ["F", 1.32, -2.69, -0.06], ["F", -1.38, 2.68, 0.03], ["F", 1.34, 2.71, 0.04], ["F", -1.38, -0.06, -2.7], ["F", -1.4, -2.71, -0.07], ["Ca", 2.69, -1.39, 1.37], ["Ca", 2.7, 1.41, -1.4], ["Ca", -2.74, 1.38, -1.4], ["Ca", -2.75, -1.41, 1.37]], "-1": [["F", 1.43, -1.43, -1.44], ["F", 1.44, -1.43, 1.44], ["F", -1.46, -1.43, -1.43], ["F", -1.44, -1.43, 1.45], ["F", 1.43, 1.46, -1.44], ["F", 1.44, 1.46, 1.44], ["F", -1.45, 1.46, -1.43], ["F", -1.44, 1.46, 1.45], ["Ca", 2.57, 0.02, 0.0], ["Ca", -0.02, 0.02, -2.57], ["Ca", -0.01, -2.58, 0.0], ["Ca", 0.0, 0.02, 2.59], ["Ca", -2.59, 0.02, 0.01], ["Ca", -0.01, 2.62, 0.0], ["F", 1.35, -4.07, -1.35], ["F", 1.34, -4.07, 1.36]]}}}, "notes": {"on all the methods": ["Charges from +1 to −1 were calculated, in a supercell of 60 atoms whose images lie 10.2 Å apart. There, at one mean-value k-point, away from Γ, VASP relaxed 33 defect structures with PBEsol, and then, with r²SCAN, the best at each charge that the defect held. A relaxation stops, often at its first step in the second functional, once it is predicted to gain under 4 meV more in the first or 8 meV in the second (16 after its first step), and that gain is counted. One that runs out of steps may have up to 50 meV left. The size correction (after Kumagai and Oba) uses a static permittivity of 7.2. Of the structures in PBEsol, 20 began from random places, at charges of +1, 0 and −1. Where PBEsol left other forms near the best there, the lowest few were relaxed in r²SCAN too. Last, four in PBEsol began from the best structure of a nearby charge. That stage found no clearly lower state that is counted.", "Only the nearest neighbours are listed, so longer bonds may be left out.", "Every value leaves out spin–orbit coupling, which in r²SCAN hardly changes the host's gap.", "The host was relaxed with its symmetry kept. On a coarser k-mesh that both codes took, VASP's gap with the supercell's PAW files differs from our DFT code's in HSE06 by −0.006 eV (−0.1%), and in DD-RSH-CAM by −0.030 eV (−0.2%).", "DD-RSH-CAM's share of exact exchange comes from the electronic permittivity in r²SCAN, and wasn't made self-consistent. Fitted to the screening in the random-phase approximation on r²SCAN's bands, its inverse range is 1.51 Å⁻¹.", "The search can still miss a lower structure. In 91 settled defects of a random sample, twelve further random starting structures at each charge that they held lowered the least energy at some Fermi level by over 0.1 eV in 11, in r²SCAN's first supercell. The median of those falls was 0.4 eV (17% of the gap), and the largest 1.9 eV. Counting unstable charges too, 27 of 424 states fell by over 0.1 eV. This record's values include no such further random structures.", "To scale any error here, 0.1 eV is 1.1% of this crystal's gap in HSE06. The tests and other runs of ours that the methods' notes cite mostly used earlier builds of the programs."], "on r²SCAN": ["Aligned by the mean electrostatic potential, HSE06's valence-band top lies 1.04 eV below r²SCAN's, and its conduction-band bottom 0.37 eV above r²SCAN's, whose gap is 8.04 eV with the supercell's settings. Unless it is said below, a deep level stays put while those edges move, so its depth changes by that edge's shift.", "With r²SCAN, VASP also relaxed the states that are stable or nearly so in a larger supercell, of 117 atoms whose images lie 12.8 Å apart, and corrected them likewise. That changed their energies by −0.04 eV at +1, 0.00 eV at 0 and +0.01 eV at −1. The results include those changes, while the structures and the relaxation that follows a capture are the first cell's. Any other charge takes the change of the nearest one that was repeated. Counting from the valence-band top, the first cell alone gave (+1/−1) at 5.84 eV.", "The level (+1/−1) takes more than one electron at once (negative U), and there the charge 0 lies 0.13 eV higher.", "At a charge of +1, it has 2 F at 1.12 Å. At a charge of −1, it has 8 F at 2.49 to 2.51 Å and 6 Ca at 2.57 to 2.62 Å.", "At a charge of −1 the defect can capture a hole from the valence-band top, which frees 5.74 eV. The atoms then move, by 2.8 amu^½ Å in mass-weighted distance, and give 2.11 eV to phonons, so the emission peaks at 3.63 eV. Of that relaxation, 0.69 eV is the correction for the cell's size, mostly for the ions' polarisation beyond it. The motion and its forces are only those within the cell. By the forces that set off that motion, the phonons' mean energy is 46 meV, and so the Huang–Rhys factor is 46. That makes the band 0.73 eV wide at half its height in the cold, and 0.87 eV at 300 K. The two states' parabolas cross 1.6 eV up, which is the classical barrier to capture without light. Any error in HSE06's gap passes into these energies. This capture is at the level (0/−1), 5.74 eV above the valence-band top and 3.70 eV below the conduction-band bottom. That isn't among the levels above, since the state at a charge of 0 misses being stable by 0.13 eV where it comes nearest. In that state, with one unpaired electron and 69% of the atoms' spin on one H, it has 8 F at 2.38 Å and 6 Ca at 2.72 Å. Stiff modes rule the phonons' mean energy, so the Huang–Rhys factor is a lower bound. The hole is taken from its band's edge, though by this method it first traps itself in this crystal, by 1.76 eV, which would lower the zero-phonon line by as much. In our tests of an earlier version of this method in GaN, emission peaks were 0.15 to 0.9 eV too low, or 4 to 26% of its gap.", "H₂ is taken as no richer than at 1000 K and 1 bar, and all else is at 0 K. With the Fermi level less than 2.87 eV above the valence-band top, or less than 0.58 eV below the conduction-band bottom, its energy is below zero, so it would form until it had pushed the Fermi level back.", "HSE06 often makes so wide a gap too narrow, by a few tenths of an eV or, in the widest, by over 2 eV, so levels may lie further from one edge or both than is given, and one just inside the true gap may be missed. The edges' error also passes into the formation energies of charged states, and of those with a shallow or localised carrier.", "The chemical potentials rest on energies at 0 K in r²SCAN, by our DFT code, of the elements, the host and any competing phases, each relaxed within its symmetry and searched for lower magnetic states in small cells. Those phases were picked from lists of known and predicted crystals by earlier calculations and learned potentials' estimates, so one may have been missed. Unmeasured cells that seem to be only the host with a little of the guest weren't counted."], "on HSE06": ["Our DFT code then relaxed the perfect cell and three of the defect's structures in HSE06, on the same lattice. The perfect cell's atoms hardly moved. The valence-band top is the perfect cell's highest level, moved by HSE06's step from its k-point to the true top, and the gap of 9.4 eV is HSE06's by our DFT code.", "At each structure's end our DFT code searched for a lower electronic state, with the net spin free. The atoms were held in that search, so it can miss a state that is lower only once they have moved. For the states that count it found none more than 0.03 eV lower.", "With r²SCAN, VASP also relaxed the states that are stable or nearly so in a larger supercell, of 117 atoms whose images lie 12.8 Å apart, and corrected them likewise. That changed their energies by −0.04 eV at +1, 0.00 eV at 0 and +0.01 eV at −1. HSE06 wasn't run in that cell, and its energies at those charges are given the same changes. Any other charge takes the change of the nearest one that was repeated.", "As the Fermi level rises through the gap, the defect's charge goes from +1 to −1. (+1/−1) lies 6.06 eV above the valence-band top and 3.38 eV below the conduction-band bottom. It takes more than one electron at once (negative U), and there the charge 0 lies 0.36 eV higher.", "Counting from the valence-band top, the study from r²SCAN's energies, in the same gap, has (+1/−1) at 5.87 eV.", "At a charge of +1, it has 2 F at 1.12 Å. At a charge of −1, it has 8 F at 2.49 to 2.51 Å and 6 Ca at 2.57 to 2.62 Å.", "The defect's own relaxation in HSE06 gained 0.02 eV at +1, 0.00 eV at 0 and 0.00 eV at −1.", "From H₂ gas at 1000 K and 1 bar, whatever else that would form, H⁺ costs −3.03 eV with the Fermi level at the valence-band top.", "The following capture's numbers are only for information, and aren't settled, since one of its two states isn't counted as stable. At a charge of −1 the defect can capture a hole from the valence-band top, which frees 5.71 eV. The atoms then move, by 2.8 amu^½ Å in mass-weighted distance, and give 2.13 eV to phonons, so the emission peaks at 3.57 eV. Of that relaxation, 0.70 eV is the correction for the cell's size, mostly for the ions' polarisation beyond it. The motion and its forces are only those within the cell. By the forces that set off that motion, the phonons' mean energy is 46 meV, and so the Huang–Rhys factor is 47. That makes the band 0.74 eV wide at half its height in the cold, and 0.87 eV at 300 K. The two states' parabolas cross 1.5 eV up, which is the classical barrier to capture without light. Any error in HSE06's gap passes into these energies. This capture is at the level (0/−1), 5.71 eV above the valence-band top and 3.74 eV below the conduction-band bottom. That isn't among the levels above, since the state at a charge of 0 misses being stable by 0.36 eV where it comes nearest. In that state, with one unpaired electron and 59% of the atoms' spin on one H, it has 8 F at 2.38 Å and 6 Ca at 2.72 Å.", "HSE06 often makes so wide a gap too narrow, by a few tenths of an eV or, in the widest, by over 2 eV, so levels may lie further from one edge or both than is given, and one just inside the true gap may be missed."], "on DD-RSH-CAM": ["Our DFT code then relaxed the perfect cell and three of the defect's structures in DD-RSH-CAM, on the same lattice. The perfect cell's atoms hardly moved. The valence-band top is the perfect cell's highest level, moved by DD-RSH-CAM's step from its k-point to the true top, and the gap of 13.3 eV is DD-RSH-CAM's by our DFT code. DD-RSH-CAM's share of exact exchange falls from 100% at short range to 46% at long range, which is the inverse of the crystal's electronic permittivity, and is half way between at 0.3 Å.", "At each structure's end our DFT code searched for a lower electronic state, with the net spin free. The atoms were held in that search, so it can miss a state that is lower only once they have moved. For the states that count it found none more than 0.03 eV lower.", "With r²SCAN, VASP also relaxed the states that are stable or nearly so in a larger supercell, of 117 atoms whose images lie 12.8 Å apart, and corrected them likewise. That changed their energies by −0.04 eV at +1, 0.00 eV at 0 and +0.01 eV at −1. DD-RSH-CAM wasn't run in that cell, and its energies at those charges are given the same changes. Any other charge takes the change of the nearest one that was repeated.", "As the Fermi level rises through the gap, the defect's charge goes from +1 to −1. (+1/−1) lies 8.91 eV above the valence-band top and 4.43 eV below the conduction-band bottom. It takes more than one electron at once (negative U), and there the charge 0 lies 0.41 eV higher.", "Counting from the valence-band top, the study from r²SCAN's energies, in HSE06's gap of 9.4 eV, has (+1/−1) at 5.87 eV. That puts (+1/−1) 3.58 eV below HSE06's conduction-band bottom.", "At a charge of +1, it has 2 F at 1.09 Å. At a charge of −1, it has 8 F at 2.50 Å and 6 Ca at 2.58 to 2.61 Å.", "The defect's own relaxation in DD-RSH-CAM gained 0.05 eV at +1, 0.00 eV at 0 and 0.00 eV at −1.", "From H₂ gas at 1000 K and 1 bar, whatever else that would form, H⁺ costs −5.96 eV with the Fermi level at the valence-band top.", "The following capture's numbers are only for information, and aren't settled, since one of its two states isn't counted as stable. At a charge of −1 the defect can capture a hole from the valence-band top, which frees 8.50 eV. The atoms then move, by 2.7 amu^½ Å in mass-weighted distance, and give 2.27 eV to phonons, so the emission peaks at 6.23 eV. Of that relaxation, 0.72 eV is the correction for the cell's size, mostly for the ions' polarisation beyond it. The motion and its forces are only those within the cell. By the forces that set off that motion, the phonons' mean energy is 48 meV, and so the Huang–Rhys factor is 48. That makes the band 0.77 eV wide at half its height in the cold, and 0.91 eV at 300 K. The two states' parabolas cross 4.3 eV up, which is the classical barrier to capture without light. Any error in DD-RSH-CAM's gap passes into these energies. This capture is at the level (0/−1), 8.50 eV above the valence-band top and 4.84 eV below the conduction-band bottom. That isn't among the levels above, since the state at a charge of 0 misses being stable by 0.41 eV where it comes nearest. In that state, with one unpaired electron and 60% of the atoms' spin on one H, it has 8 F at 2.38 Å and 6 Ca at 2.72 Å.", "In our tests on seven alkali halides, DD-RSH-CAM's gap was within 0.45 eV of the measured one in five, and 0.8 and 1.3 eV too wide in the two fluorides. So this gap may be too wide, and levels may lie nearer one edge or both than is given."]}, "run_times": ["HSE06 single point, with a search for lower states, in our DFT code, 2 runs (60 to 61 atoms): 194 to 532 s each on 8 vCPUs (AMD EPYC, Intel Xeon).", "HSE06 relaxation, with a search for lower states, in our DFT code, 4 runs (60 to 61 atoms): 82 to 865 s each on 8 vCPUs (AMD EPYC, Intel Xeon).", "HSE06 band edges of the host in our DFT code (3 atoms): 7 s on 16 vCPUs (AMD EPYC).", "DD-RSH-CAM single point, with a search for lower states, in our DFT code, 2 runs (60 to 61 atoms): 270 to 790 s each on 8 vCPUs (AMD EPYC, Intel Xeon).", "DD-RSH-CAM relaxation, with a search for lower states, in our DFT code, 4 runs (60 to 61 atoms): 139 to 974 s each on 8 vCPUs (AMD EPYC, Intel Xeon).", "DD-RSH-CAM band edges of the host in our DFT code (3 atoms): 8 s on 16 vCPUs (AMD EPYC).", "HSE06 single point of a reference in our DFT code (2 atoms): 5 s on 8 vCPUs (AMD EPYC).", "DD-RSH-CAM single point of a reference in our DFT code (2 atoms): 14 s on 8 vCPUs (Intel Xeon).", "r²SCAN single point, with a search for lower states, in our DFT code, 3 runs (60 to 61 atoms): 30 to 91 s each on 8 vCPUs (AMD EPYC, Intel Xeon).", "r²SCAN single point of a reference in our DFT code (2 atoms): 7 s on 8 vCPUs (Intel Xeon).", "G₀W₀ of the host in our DFT code (3 atoms): 6 s on 16 vCPUs (AMD EPYC).", "G₀W₀ of a doped supercell in our DFT code, 2 runs (61 atoms): 96 to 97 s each on 16 vCPUs (Intel Xeon)."]}